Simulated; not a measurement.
{"formula": "U2Ru3Be", "space_group": "R-3m", "property": "electric field gradients and quadrupole couplings", "method": {"name": "r²SCAN", "program": "dft", "known_error": "In our tests on 74 crystals, none a known magnet or with a U, 83 quadrupole couplings lay typically 10% from the measured ones, but small ones can be far off, and in four salts with nearly degenerate d orbitals Fe's Mössbauer splittings were mostly 1.6 to 3 times too large."}, "notes": ["The gradients are for atoms at rest. Vzz is the tensor's principal value of largest size. A coupling is the size of eQVzz/h, for the isotope's tabulated quadrupole moment Q (Stone, IAEA, INDC(NDS)-0833, 2021).", "Spin–orbit coupling is left out, which can move the gradients at and beside U. In our tests it moved some heavy elements' by next to nothing, and Bi's in Bi₂Se₃ by over half.", "The gradients are those of the magnetic state, whose order, uneven filling of the orbitals or slight distortion can give a site a gradient or an asymmetry that the structure's symmetry forbids. Where it makes a site's atoms differ, the largest is given. An NQR line leaves out the hyperfine field of that order, which would split it.", "The remaining notes are on the crystal's structure and ground state.", "A partly filled 5f shell has several states in r²SCAN, and a calculation can end in one that is up to 0.1 eV per atom above the lowest, with another gap and another ranking of the magnetic orders. In our tests, r²SCAN's volumes for metals with moments on uranium ran from 4% too small to 7% too large.", "DFT can miss strong correlation in the 5f bands of uranium, so the real states at the Fermi level may be quite different.", "r²SCAN can give a metal moments that are too large, or that the real one lacks, and can choose the wrong order."], "caution": "Some of these results are doubtful; see the notes after them.", "values": {"sites": {"U": {"Vzz_1e21_V_per_m2": null}, "Ru": {"Vzz_1e21_V_per_m2": 19.2, "asymmetry": 0.41, "isotope": "101Ru", "quadrupole_coupling_size_MHz": 214, "highest_NQR_line_MHz": 62.3}, "Be": {"Vzz_1e21_V_per_m2": -0.38, "asymmetry": 0.0, "Vzz_axis": "along c", "isotope": "9Be", "quadrupole_coupling_size_MHz": 0.483, "highest_NQR_line_MHz": 0.241}}}, "structure": {"cell": {"a": 5.531, "c": 10.744}, "sites": [["U", "6c", 0, 0, 0.3695], ["Ru", "9d", 0.5, 0, 0.5], ["Be", "3a", 0, 0, 0]], "relaxed_in": "r²SCAN", "starting_structure": "a calculated one from the Alexandria database"}, "ground_state": {"method": "r²SCAN", "program": "dft", "energy_above_hull_meV_per_atom": 16, "magnetic_order": "ferromagnetic"}, "notes_on_the_results": {"notes": ["In 10²¹ V/m², Vzz comes out as +53.9 (asymmetry 0.00) at U. That isn't given as a value, since the f shell may be partly filled, and this calculation can't be relied on for which of its orbitals are filled.", "At Ru, a coarser mesh of k-points may change the gradient by up to a quarter, or by 0.04 × 10²¹ V/m² where it is small.", "The remaining notes are on the crystal's structure and ground state.", "The ground state's moments on uranium are the spins alone, without the orbital moments that spin–orbit coupling brings. The real moments on uranium, and their order, may be quite different, and in many such metals they vanish."]}, "run_times": {"this_property": ["r²SCAN single point with electric field gradients, 2 runs (6 atoms, spin-polarised): 31 s (13×13×13 k-mesh) and 55 s (17×17×17 k-mesh) on 16 vCPUs (AMD EPYC)."]}}